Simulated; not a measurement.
{"title": "The resistivity that dilute Re adds to CoSi2", "method": "Plane-wave PAW DFT in our DFT code, at 570 eV with a Fermi–Dirac smearing of 0.1 eV. In a small cell of 81 sites, r²SCAN relaxed each defect from one or more shaken starts with no symmetry, and the lowest end was searched for lower electronic and magnetic states in each functional but LAK, which is run without spin, and only where r²SCAN finds no moment. A moment that gains under 0.01 eV is dropped. That form, and up to two within 0.2 eV of it, were then relaxed with their symmetry held in a large cell of 192 sites at the crystal's own lattice, which chose between them. The resistivity is that of a lone defect in the infinite metal, to all orders in the large cell's self-consistent potential (on 4×4×4 k-points), and is averaged over its equivalent sites and orientations. One at.% is one defect for each 100 of the crystal's atoms. At the Co site, a separate search in that small cell began with the guest in holes beside the empty site, or in the place of an unlike neighbour that had moved onto it. A few of its lowest new ends were further starts, and were ranked in the large cell too. One is taken if it's lower by about 0.02 eV or more. At the Co site, a lower form of another sort, with the guest well off that site or a host atom off its own, is given separately, as a pair. Its gain is from the final runs, while the energies of the next lowest ends are the relaxations', so the two can differ. PBEsol, RPBE and LAK take the same structure, scaled to their own volume of the crystal. It's the cold, dilute limit, with no phonons, clusters or Kondo effect, and with no spin–orbit coupling unless that is named.", "our tests": "In our r²SCAN tests on about ten symmetric defects in six good metals, a denser mesh or a smearing of 0.04 eV changed the resistivity by at most 2%, and a cell of half the size by at most 4% (or 5% for one very weak scatterer). On 28 impurities' places, about twice as many fresh starts of the same kinds found nothing lower by more than about 0.01 eV, but other kinds of start often did. The functionals' spread is no bound on the error. Every guest between the sites also had a separate search, which began with it in a host atom's place. That found a lower form for about one in twelve, all in compounds, and their records give that form or tell of it. About half of all the guests between the sites also had a wider search in VASP, which led to a form lower than ours for about 4% of them, so some of the rest probably have one too. Where H, B, C, N, O, F, P, S, Cl or Ar stands for a host atom, it was also searched from farther off that site. That found a lower form or pair at about one site in five, as their records say. Other guests had that search only in a few roomy hosts. About 600 of the searched sites also had a wider search in VASP, which led to a still lower form or pair at about 4% of them, so some of the rest probably have one too.", "lab check": "This method passed its lab check on elemental metals. The main method differed from the measured residual resistivities of 67 solutes and vacancies, in 12 elemental metals, by 30% on average, where our limit for passing is 35%. The 6 vacancies were off by a factor of 1.6 on average (5 too high), and the 12 solutes in cobalt by a factor of 1.6 on average (11 too low). The worst was a magnetic solute, too low by a factor of 4.9 in r²SCAN, but within a quarter in three other functionals. The main method differed from 6 less certain values, among them Ru's only two, by a factor of 2.3 on average. We found no measurement for Rh, Ir or a compound.", "host": {"formula": "CoSi2", "structure": "fluorite", "space group": "Fm-3m (225)", "a, b and c in r²SCAN, Å": [5.316, 5.316, 5.316]}, "defects": [{"defect": "Re between the sites", "the added resistivity in the dilute limit, in µΩ·cm per at.%, as a mean over directions": {"r²SCAN": 16.8, "PBEsol": 16.4, "RPBE": 16.8, "LAK": 17.2}, "the methods' range, as % of their mean": 5, "that resistivity from the small cell, in r²SCAN": {"relaxed": 17.0, "relaxed, with spin–orbit coupling": 16.9}, "the relaxed defect, in r²SCAN": {"nearest atoms' distances from it, Å (and those of their sites in the perfect crystal)": ["8 Si at 2.46 (2.30)", "6 Co at 2.65 (2.66)"], "largest move of a host atom, Å": 0.16, "swelling of the crystal at a fixed number of sites, Å³, from the stress": 11.9, "Bader charge, e": -0.7, "host atoms' median Bader charges, e": {"Co": -1.17, "Si": 0.58}}, "search": {"starts": 1}}, {"defect": "Re on the Co site", "the added resistivity in the dilute limit, in µΩ·cm per at.%, as a mean over directions": {"r²SCAN": 20.3, "PBEsol": 20.1, "RPBE": 20.3, "LAK": 20.4}, "the methods' range, as % of their mean": 1, "that resistivity from the small cell, in r²SCAN": {"relaxed": 20.1, "with the host's atoms left on their sites": 14.6, "relaxed, with spin–orbit coupling": 20.2}, "the relaxed defect, in r²SCAN": {"nearest atoms' distances from it, Å (and those of their sites in the perfect crystal)": ["1 Si at 2.35 (1.91)", "2 Si at 2.39 (2.11)", "1 Si at 2.47 (2.30)", "1 Si at 2.47 (2.39)", "2 Si at 2.54 (2.56)", "1 Si at 2.62 (2.71)"], "largest move of a host atom, Å": 0.45, "distance from the site's middle, Å": 0.44, "swelling of the crystal at a fixed number of sites, Å³, from the stress": 9.7, "Bader charge, e": -1.37, "host atoms' median Bader charges, e": {"Co": -1.16, "Si": 0.58}}, "search": {"starts": 1}, "doubts": ["Some of these results are doubtful; see the notes after them."], "notes_on_the_results": {"doubts": ["In r²SCAN it's only metastable, since the same atoms are 0.15 eV lower as a pair: Re in a hole 2.5 Å from a vacancy on the Co site."]}}, {"defect": "Re on the Si site", "the added resistivity in the dilute limit, in µΩ·cm per at.%, as a mean over directions": {"r²SCAN": 16.3, "PBEsol": 16.4, "RPBE": 16.4, "LAK": 15.9}, "the methods' range, as % of their mean": 3, "that resistivity from the small cell, in r²SCAN": {"relaxed": 16.2, "with the host's atoms left on their sites": 16.6, "relaxed, with spin–orbit coupling": 16.1}, "the relaxed defect, in r²SCAN": {"nearest atoms' distances from it, Å (and those of their sites in the perfect crystal)": ["4 Co at 2.30 (2.30)", "6 Si at 2.69 (2.66)"], "largest move of a host atom, Å": 0.03, "swelling of the crystal at a fixed number of sites, Å³, from the stress": 4.8, "Bader charge, e": 0.28, "host atoms' median Bader charges, e": {"Co": -1.16, "Si": 0.58}}, "search": {"starts": 1}}], "lower pairs": [{"defect": "Re in a hole 2.5 Å from a vacancy on the Co site", "the added resistivity in the dilute limit, in µΩ·cm per at.%, as a mean over directions": {"r²SCAN": 22.6, "PBEsol": 22.4, "RPBE": 22.7, "LAK": 22.9}, "the methods' range, as % of their mean": 2, "its energy less that of Re on the Co site, which has the same atoms, eV": {"r²SCAN": -0.15, "PBEsol": -0.2, "RPBE": -0.07}, "that resistivity from the small cell, in r²SCAN": {"relaxed": 22.7, "with the host's atoms left on their sites": 21.3, "relaxed, with spin–orbit coupling": 22.7}, "the relaxed defect, in r²SCAN": {"nearest atoms' distances from it, Å (and those of their sites in the perfect crystal)": ["4 Si at 2.36 (2.19)", "4 Si at 2.57 (2.42)", "4 Co at 2.69 (2.67)", "1 Co at 2.75 (2.85)"], "largest move of a host atom, Å": 0.21, "distance from the site's middle, Å": 2.46, "swelling of the crystal at a fixed number of sites, Å³, from the stress": 10.9, "Bader charge, e": -0.98, "host atoms' median Bader charges, e": {"Co": -1.16, "Si": 0.58}}, "search": {"starts": 2, "of which ended in this form": 1, "next lowest ends, in r²SCAN": [{"eV higher, in the large cell": 0.12, "nearest atoms": {"Si": 8}, "shortest distance, Å": 2.35}]}}], "where it sits": {"about": "Each place's energy over the lowest one's, in eV, with any host atom that it replaces returned to the crystal. Vibrations are left out, and this doesn't say how much dissolves. The energies depend on the host's chemical potentials, and are given at the two outer bounds, where one of its own point defects costs nothing. A compound that forms a second phase first can stop an eV or more short of either. A functional is left out if those defects lack it, or if in it they would form by themselves. A place that is lowest at both bounds is lowest at any composition, and otherwise these don't settle it.", "at the bound that is rich in Co": {"between the sites": {"r²SCAN": 0.08, "PBEsol": 0.0, "RPBE": 0.04}, "on the Co site": {"r²SCAN": 1.19, "PBEsol": 1.2, "RPBE": 1.09}, "on the Si site": {"r²SCAN": 0.0, "PBEsol": 0.22, "RPBE": 0.0}, "in a hole 2.5 Å from a vacancy on the Co site": {"r²SCAN": 1.04, "PBEsol": 0.99, "RPBE": 1.02}}, "at the bound that is rich in Si": {"between the sites": {"r²SCAN": 0.0, "PBEsol": 0.0, "RPBE": 0.0}, "on the Co site": {"r²SCAN": 0.17, "PBEsol": 0.34, "RPBE": 0.14}, "on the Si site": {"r²SCAN": 0.39, "PBEsol": 0.65, "RPBE": 0.41}, "in a hole 2.5 Å from a vacancy on the Co site": {"r²SCAN": 0.02, "PBEsol": 0.14, "RPBE": 0.07}}, "halfway between those": {"between the sites": {"r²SCAN": 0.0, "PBEsol": 0.0, "RPBE": 0.0}, "on the Co site": {"r²SCAN": 0.64, "PBEsol": 0.77, "RPBE": 0.6}, "on the Si site": {"r²SCAN": 0.16, "PBEsol": 0.44, "RPBE": 0.18}, "in a hole 2.5 Å from a vacancy on the Co site": {"r²SCAN": 0.49, "PBEsol": 0.57, "RPBE": 0.52}}}, "series": ["The resistivity of Re between the sites in conductors for wiring", "The resistivity of foreign atoms between the sites of CoSi2", "The resistivity of Re in place of an atom in conductors for wiring", "The resistivity of foreign atoms on the Co site of CoSi2", "The resistivity of foreign atoms on the Si site of CoSi2", "The resistivity of Re paired with a vacancy or a displaced atom in conductors for wiring"], "structures, in r²SCAN": {"crystal": {"primitive vectors, Å": [[0.0, 2.658, 2.658], [2.658, 0.0, 2.658], [2.658, 2.658, 0.0]], "atoms, Å": ["Co 0 0 0", "Si 1.329 1.329 1.329", "Si 3.987 3.987 3.987"], "supercell, in primitive vectors": [[4, 0, 0], [0, 4, 0], [0, 0, 4]]}, "Re between the sites": {"place in the crystal, Å": [2.658, 2.658, 2.658], "nearest atoms, from there": ["Re 0 0 0", "Si -1.419 -1.419 -1.419", "Si 1.419 1.419 1.419", "Si 1.419 1.419 -1.419", "Si -1.419 -1.419 1.419", "Si 1.419 -1.419 1.419", "Si -1.419 1.419 -1.419", "Si -1.419 1.419 1.419", "Si 1.419 -1.419 -1.419", "Co 0 0 -2.651", "Co 0 -2.651 0", "Co 2.651 0 0", "Co -2.651 0 0", "Co 0 2.651 0", "Co 0 0 2.651"]}, "Re on the Co site": {"place in the crystal, Å": [0.0, 0.0, 0.0], "nearest atoms, from there": ["Re 0.153 0.389 0.153", "Si -1.283 -1.269 -1.283", "Si -1.335 -1.297 1.343", "Si 1.343 -1.297 -1.335", "Si 1.398 -1.338 1.398", "Si -1.434 1.415 -1.434", "Si -1.588 1.4 1.437", "Si 1.437 1.4 -1.588", "Si 1.643 1.418 1.643", "Co 2.595 2.577 -0.007", "Co -0.007 2.577 2.595", "Co -2.635 -2.628 0.001", "Co 0.001 -2.628 -2.635", "Co 0.005 -2.628 2.666", "Co 2.666 -2.628 0.005", "Co -2.655 -0.01 -2.655", "Co -0.017 2.701 -2.708", "Co -2.708 2.701 -0.017", "Co -2.732 -0.017 2.696", "Co 2.696 -0.017 -2.732", "Co 2.782 -0.04 2.782", "Si 1.331 -3.964 -1.315", "Si -1.315 -3.964 1.331", "Si 1.326 -3.965 1.326", "Si -1.324 -3.972 -1.324", "Si -3.988 -1.325 -1.325", "Si -1.325 -1.325 -3.988"]}, "Re on the Si site": {"place in the crystal, Å": [1.329, 1.329, 1.329], "nearest atoms, from there": ["Re 0 0 0", "Co -1.328 -1.328 -1.328", "Co 1.328 1.328 -1.328", "Co 1.328 -1.328 1.328", "Co -1.328 1.328 1.328", "Si 0 0 2.686", "Si 0 2.686 0", "Si -2.686 0 0", "Si 2.686 0 0", "Si 0 -2.686 0", "Si 0 0 -2.686", "Si 2.673 2.673 -0.007", "Si -2.673 -2.673 -0.007", "Si 2.673 -0.007 2.673", "Si 0.007 -2.673 2.673", "Si -2.673 -0.007 -2.673", "Si 0.007 2.673 -2.673", "Si -0.007 2.673 2.673", "Si -2.673 0.007 2.673", "Si -2.673 2.673 0.007", "Si -0.007 -2.673 -2.673", "Si 2.673 0.007 -2.673", "Si 2.673 -2.673 0.007"]}, "Re in a hole 2.5 Å from a vacancy on the Co site": {"place of the site that lost its atom, Å": [0.0, 0.0, 0.0], "nearest atoms, from there": ["Si 1.347 1.322 1.322", "Si 1.347 -1.322 -1.322", "Si 1.347 -1.322 1.322", "Si 1.347 1.322 -1.322", "Re -2.461 0 0", "Si -1.36 -1.478 1.478", "Si -1.36 1.478 -1.478", "Si -1.36 1.478 1.478", "Si -1.36 -1.478 -1.478", "Co 2.633 2.633 0", "Co 2.633 0 2.633", "Co 2.633 0 -2.633", "Co 2.633 -2.633 0", "Co 0.034 -2.638 2.638", "Co 0.034 2.638 -2.638", "Co 0.034 2.638 2.638", "Co 0.034 -2.638 -2.638", "Co -2.703 -2.676 0", "Co -2.703 0 -2.676", "Co -2.703 0 2.676", "Co -2.703 2.676 0", "Si 4 -1.332 -1.332", "Si 4 1.332 1.332", "Si 4 1.332 -1.332", "Si 4 -1.332 1.332", "Si -4.057 1.42 -1.42", "Si -4.057 -1.42 1.42", "Si -4.057 -1.42 -1.42", "Si -4.057 1.42 1.42", "Co -5.211 0 0"]}}, "run_times": ["r²SCAN relaxation of the perfect crystal in our DFT code (3 atoms): 4 s on 8 vCPUs (AMD EPYC).", "r²SCAN relaxations from several starts, without symmetry, in our DFT code, 4 runs (81 to 82 atoms): 321 to 1,870 s each on 16 vCPUs (AMD EPYC, Intel Xeon, Intel Xeon Platinum 8488C).", "r²SCAN search for lower electronic states in our DFT code, 4 runs (81 to 82 atoms): 182 to 376 s each on 16 vCPUs (AMD EPYC, Intel Xeon 6975P-C).", "PBEsol stresses of the perfect crystal, for its volume, in our DFT code (3 atoms): 7 s on 8 vCPUs (AMD EPYC).", "PBEsol search for lower electronic states in our DFT code, 4 runs (81 to 82 atoms): 89 to 384 s each on 16 vCPUs (AMD EPYC, Intel Xeon 6975P-C).", "RPBE stresses of the perfect crystal, for its volume, in our DFT code (3 atoms): 8 s on 8 vCPUs (AMD EPYC).", "RPBE search for lower electronic states in our DFT code, 4 runs (81 to 82 atoms): 198 to 566 s each on 16 vCPUs (Intel Xeon, Intel Xeon 6975P-C).", "r²SCAN relaxation in our DFT code, 4 runs (192 to 193 atoms): 78 to 773 s each on 16 vCPUs (AMD EPYC, Intel Xeon).", "r²SCAN residual resistivity in our DFT code, 11 runs (81 to 193 atoms): 48 to 495 s each on 16 vCPUs (AMD EPYC, Intel Xeon, Intel Xeon 6975P-C).", "PBEsol residual resistivity in our DFT code, 4 runs (192 to 193 atoms): 162 to 755 s each on 16 vCPUs (AMD EPYC, Intel Xeon 6975P-C).", "RPBE residual resistivity in our DFT code, 4 runs (192 to 193 atoms): 288 to 528 s each on 16 vCPUs (AMD EPYC, Intel Xeon, Intel Xeon 6975P-C).", "LAK stresses of the perfect crystal, for its volume, in our DFT code (3 atoms): 12 s on 8 vCPUs (AMD EPYC).", "LAK residual resistivity in our DFT code, 4 runs (192 to 193 atoms): 260 to 1,297 s each on 16 vCPUs (AMD EPYC, AMD EPYC 9755, Intel Xeon, Intel Xeon Platinum 8488C).", "r²SCAN+SOC residual resistivity in our DFT code, 4 runs (81 to 82 atoms): 346 to 1,404 s each on 16 vCPUs (AMD EPYC, AMD EPYC 9755, Intel Xeon, Intel Xeon 6975P-C).", "r²SCAN single point on the perfect supercell in our DFT code, 2 runs (81 to 192 atoms): 10 to 18 s each on 16 vCPUs (AMD EPYC).", "PBEsol single point on the perfect supercell in our DFT code (192 atoms): 19 s on 16 vCPUs (AMD EPYC).", "RPBE single point on the perfect supercell in our DFT code (192 atoms): 17 s on 16 vCPUs (AMD EPYC).", "r²SCAN stresses of the perfect crystal, for its volume, in our DFT code (3 atoms): 13 s on 8 vCPUs (AMD EPYC)."]}